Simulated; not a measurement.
{"formula": "Cr3N2", "space_group": "I4/mmm", "property": "optical response and colour of a metal", "method": {"name": "r²SCAN", "program": "dft", "known_error": "In our tests on 21 metals, its reflectance near 633 nm missed the measured one by 4 percentage points in the median, but by 19 to 28 in copper, TiN and AuAl₂, and in an earlier test by 38 in VN."}, "notes": ["The spectrum is that of independent particles, without local fields or spin–orbit coupling. The free electrons' damping isn't calculated, but taken as 0.1 eV. The transitions between bands are smeared by 0.1 eV, and their lifetimes, which would smooth peaks and dips, are left out.", "A reflectance is a flat surface's at normal incidence, and the colour is that of its mirror reflection in daylight. They and ε are means over polarisations. The film is free-standing and has that mean ε, and the sunlight is AM1.5G. The sphere is far smaller than the wavelength, and a value for a range is a mean over photon energy.", "These are the figures of the magnetic order that is given, and can change much with that order. The plasma energy and colour can be far off if the moments are false.", "The lowest plasmon is taken as the first energy at which ε₁ rises through zero with an ε₂ under 2, or under 5 if that zero is sharp. The strongest peak of energy loss can lie far higher. Over 8 eV ε₁ often grazes zero, so the plasmon can be many eV wide, and another zero could have counted. Its energy hasn't been tested against measurement.", "The remaining notes are on the crystal's structure and ground state.", "r²SCAN can give a metal moments that are too large, or that the real one lacks, and can choose the wrong order.", "r²SCAN puts the magnetic metals Cr, Fe and Co too low in energy beside many of their compounds, so this crystal's energy above the hull may be too high."], "structure": {"cell": {"a": 2.926, "c": 11.628}, "sites": [["Cr", "2a", 0, 0, 0], ["Cr", "4e", 0, 0, 0.3431], ["N", "4e", 0, 0, 0.1688]], "relaxed_in": "r²SCAN", "starting_structure": "a calculated one from the Alexandria database"}, "values": {"unscreened_plasma_energy_of_free_electrons_eV": 2.19, "least_unscreened_plasma_energy_over_polarisations_eV": 1.44, "polarisation_of_plasmon_and_onset": "across c", "lowest_plasmon_eV": 11.65, "interband_onset_eV": null, "reflectance_percent": {"450 nm": 45, "550 nm": 49, "633 nm": 47, "650 nm": 47}, "permittivity_at_633_nm": {"ε1": 8.9, "ε2": 18}, "interband_ε2": {"0.5 eV": 21, "0.75 eV": 22, "1 eV": 39, "1.25 eV": 21, "1.5 eV": 18, "2 eV": 18, "3 eV": 13, "5 eV": 9.4}, "colour_CIELAB": {"L*": 75, "a*": -1, "b*": 3, "C*": 3}, "sunlight_absorbed_by_an_opaque_piece_percent": 51, "daylight_through_a_10_nm_film_percent": 25, "width_of_hyperbolic_range_eV": 0.0, "absorption_of_a_small_sphere_in_water_um2_per_um3": {"400 to 700 nm": 14, "700 to 1350 nm": 5.2}, "mean_interband_ε2_from_800_to_2500_nm": 25}, "ground_state": {"method": "r²SCAN", "program": "dft", "energy_above_hull_meV_per_atom": 83, "magnetic_order": "ferrimagnetic"}, "notes_on_the_results": {"notes": ["The free electrons' plasma energy is 2.19 eV (2.5 across c and 1.4 along c). The plasmon is given for light polarised across c, where the crystal conducts best. That polarisation's ε₁ first rises through zero at 0.45 eV, but with an ε₂ of 16 that is too damped to count as a plasmon. The lowest zero that is sharp, or has little loss, is the plasmon at 11.65 eV. By axis, the lowest plasmons are: none under 8 eV (a zero at 0.45 eV is too damped) across c and 7.33 eV (a zero at 1.27 eV is too damped) along c.", "Up to 8 eV, the mean ε₂ of the transitions between bands has local peaks of 39 at 1.0 eV and 11 at 4.2 eV. For light polarised across c, the ε₂ of the transitions between bands is already over 1 at 0.3 eV, the lowest energy that is looked at, so no onset is given. A clear window, in which it stays under 1 just above the plasmon, is looked for only where the plasmon lies under 5 eV.", "At 633 nm, depending on the polarisation, it reflects 46% across c and 50% along c, a contrast of 4 points.", "Between 0.5 and 5 eV, a small sphere of it in water absorbs with its most prominent peak at 3.60 eV, where its cross-section for each volume is 32 μm² per μm³ and ε is 0.68 + 7.2i for the polarisation that absorbs most. By 5 eV that cross-section has risen further, to 45. The sphere's plasmon needs ε₁ near −3.5 and a small ε₂.", "From 5.07 eV to 5.73 eV, ε₁ is negative for one polarisation and positive for another, and that is the widest of several such stretches. But to count as hyperbolic it has to be larger in size than ε₂ in both, and no such range is 0.05 eV wide. Within that stretch it comes nearest at 5.44 eV, where ε is 1.0 + 8.1i across c and −2.9 + 8.6i along c."]}, "run_times": {"this_property": ["r²SCAN single point with independent-particle optics (5 atoms, 1,728 k-points, 62 bands, k·p interpolation between the k-points, spin-polarised): 1.8 min on 4 vCPUs (AMD EPYC)."]}}